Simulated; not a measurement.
{"formula": "CsCeCdS3", "space_group": "Cmcm", "property": "effective masses", "method": {"name": "r²SCAN+rVV10 without spin–orbit coupling or phonons, as the bare bands' conductivity masses, averaged over each edge's carriers at 300 K", "program": "The DFT code and BoltzTraP2 26.3.1"}, "notes": ["A carrier's mass is the harmonic mean over directions.", "The distance to the next band is the least at one k-point, among the states within 0.1 eV of the edge.", "The moments are held in their order, which a real crystal may have lost at 300 K. Another order, even of nearly the same energy, can halve or double a heavy mass.", "Values are capped at 50 mₑ. A heavier mass is only rough, and the interpolation's noise can make it far too light.", "The remaining notes are on the crystal's structure and ground state.", "r²SCAN leaves the 4f electron of trivalent Ce at the Fermi level, which can make an insulator a metal. A partly filled 4f shell has several states in r²SCAN, and a calculation can end in one that is up to 0.1 eV per atom above the lowest.", "r²SCAN+rVV10 can choose the wrong magnetic order, or give one to a crystal that really has none."], "caution": "Some of these results are doubtful; see the notes after them.", "values": {"electron_mass_mₑ": 21, "electron_masses_by_direction_mₑ": {"along a": 10, "along c": 27, "along b": "over 50"}, "electron_density_of_states_mass_mₑ": 23, "effective_density_of_conduction_states_at_300_K_per_cm3": 2.8e+21, "distance_to_the_next_conduction_band_of_its_spin_eV": 0.0, "hole_mass_mₑ": "over 50", "hole_masses_by_direction_mₑ": {"along a": "over 50", "along c": "over 50", "along b": "over 50"}, "hole_density_of_states_mass_mₑ": 29, "effective_density_of_valence_states_at_300_K_per_cm3": 4e+21, "distance_to_the_next_valence_band_of_its_spin_eV": 0.0}, "structure": {"cell": {"a": 4.269, "b": 15.203, "c": 11.074}, "sites": [["Cs", "4c", 0, 0.2603, 0.25], ["Ce", "4a", 0, 0, 0], ["Cd", "4c", 0, 0.5414, 0.25], ["S", "4c", 0, 0.9439, 0.25], ["S", "8f", 0, 0.3795, 0.5533]], "relaxed_in": "r²SCAN+rVV10", "starting_structure": "a calculated one from the Open Quantum Materials Database"}, "ground_state": {"method": "r²SCAN+rVV10", "program": "dft", "energy_above_hull_meV_per_atom": 0, "magnetic_order": "antiferromagnetic"}, "notes_on_the_results": {"notes": ["Electrons: 10.0 mₑ along a, 27.0 along c and 130 along b, with a harmonic mean of 20.8. Their density-of-states mass, with all bands and valleys, is 22.9 mₑ. Two bands of one spin meet at the edge, to within 5 meV.", "Holes: 210 mₑ along a, 220 along c and 1600 along b, with a harmonic mean of 300. Their density-of-states mass, with all bands and valleys, is 29.3 mₑ. At the edge's own wavevector, the next band of its spin lies 0.02 eV lower. Among the states within 0.1 eV of the edge, that vertical distance falls to zero.", "The gap of these bands, 1.08 eV, is well under HSE06's, 3.46, so their edges may be other states than the real ones, or have other shapes.", "The conduction band may be cerium's 4f, which r²SCAN misplaces.", "The magnetic cell is twice as large as the crystal's primitive cell. That folds the bands, so the next band can be the same one, brought from another wavevector.", "The interpolation failed our checks on a uniform k-mesh of 90 points, so these masses are from one of 210, with any finer points near the band edges.", "The remaining notes are on the crystal's structure and ground state.", "Beside the open 4f shell of trivalent Ce, the gap in r²SCAN+rVV10 usually opens at the 4f levels, and one of this size was typically a third of HSE06's in our tests."], "on_the_method": {"known_error": "We have no test on magnets or on bands as narrow as its electrons' and holes', whose masses depend strongly on the functional, and whose real carriers often hop as small polarons."}}, "run_times": {"this_property": ["r²SCAN+rVV10 single point with band energies, 12 runs (24 atoms, 72 k-points, spin-polarised): from 52 s (bands at 2 k-points) to 4.7 min (bands at 320 k-points) on 16 vCPUs (Intel Xeon), summing to 34 min.", "BoltzTraP2, band interpolation and Boltzmann transport, 2 runs (24 atoms, 18 bands): 4 s (157 irreducible k-points) and 9 s (1,250 irreducible k-points) on 4 vCPUs (AMD EPYC).", "Together these used 9.0 vCPU-hours."]}}